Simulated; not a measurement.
{"formula": "CrB2", "space_group": "P6/mmm", "property": "shifts of the vibrations at Γ with pressure", "method": {"name": "harmonic modes at Γ, from force constants by displacements in r²SCAN, in cells with 2% less and more volume, with the shape and atoms relaxed, in the same magnetic order", "program": "The DFT code, with our own scripts for the modes and their slopes", "known_error": "In our only test on a metal, Sb, the slope was nearly twice the measured one, while in 14 insulators without moments, half of 62 measured slopes, all under 10 cm⁻¹ per GPa, were met within 0.4."}, "notes": ["A Grüneisen parameter is −d ln ν/d ln V, and a slope is that times the frequency over the bulk modulus, both at zero pressure and 0 K.", "The magnetic order lowers the symmetry, and so splits some lines. Their means are given.", "In our tests, two codes' Grüneisen parameters differed by up to 0.15 for lines above 170 cm⁻¹, and mostly by up to 0.4 for those from 90 to 150, and none under 90 was compared.", "The k-points can move a metal's low modes far: in our tests a denser mesh raised one by half in one metal, and made a large imaginary one real in another.", "The remaining notes are on the crystal's structure and ground state.", "A non-collinear magnetic order, of which none was calculated, may be lower.", "r²SCAN can give a metal moments that are too large, or that the real one lacks, and can choose the wrong order."], "caution": "Some of these results are doubtful; see the notes after them.", "values": {"highest_mode_slope_cm-1_per_GPa": 5.7, "highest_mode_gruneisen_parameter": 1.38, "least_gruneisen_parameter_of_modes_from_50_cm-1": 0.63, "modes": [{"frequency_cm-1": 429, "symmetry": "E1u", "allowed_in": "infrared", "gruneisen_parameter": 1.69, "slope_cm-1_per_GPa": 3.3, "kinetic_energy_and_motion": "B 71%, Cr 29%"}, {"frequency_cm-1": 440, "symmetry": "A2u", "allowed_in": "infrared", "gruneisen_parameter": 2.12, "slope_cm-1_per_GPa": 4.2, "kinetic_energy_and_motion": "B 71%, Cr 29%"}, {"frequency_cm-1": 521, "symmetry": "B1g", "allowed_in": "neither Raman nor infrared", "gruneisen_parameter": 0.63, "slope_cm-1_per_GPa": 1.5, "kinetic_energy_and_motion": "B 100%"}, {"frequency_cm-1": 916, "symmetry": "E2g", "allowed_in": "Raman", "gruneisen_parameter": 1.38, "slope_cm-1_per_GPa": 5.7, "kinetic_energy_and_motion": "B 100%; stretches B–B"}], "bulk_modulus_GPa": 222, "percent_change_of_axes_for_1_percent_of_volume": {"a": 0.25, "c": 0.46}}, "measured": ["Measured: bulk modulus 240.2 GPa (single crystal, 300 K, rectangular parallelepiped resonance).", "Measured: bulk modulus 228 GPa."], "structure": {"cell": {"a": 2.964, "c": 3.082}, "sites": [["Cr", "1a", 0, 0, 0], ["B", "2d", "1/3", "2/3", 0.5]], "relaxed_in": "r²SCAN", "starting_structure": "a measured one from the Crystallography Open Database"}, "ground_state": {"method": "r²SCAN", "program": "dft", "energy_above_hull_meV_per_atom": 0, "magnetic_order": "antiferromagnetic"}, "notes_on_the_results": {"notes": ["If it's really a metal, free electrons largely hide the infrared lines.", "A separate calculation of its harmonic spectrum, by frozen waves, found no imaginary mode at its own wavevectors.", "The remaining notes are on the crystal's structure and ground state.", "In its magnetic order, a distortion strains the crystal by up to 0.5%, which is averaged out in the structure that is given."]}, "run_times": {"this_property": ["r²SCAN relaxation in a fixed cell, 6 runs (6 atoms, 1,848 k-points, spin-polarised): from 11 s (1 step) to 34 s (3 steps) on 16 vCPUs, summing to 2.6 min.", "r²SCAN finite-difference Γ-point phonons with their ground state, 3 runs (6 atoms, 1,848 k-points, spin-polarised): 3.2 to 3.5 min each on 16 vCPUs (AMD EPYC), summing to 10 min.", "Together these used 3.4 vCPU-hours."]}}